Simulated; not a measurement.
{"formula": "Bi2IrO6", "space_group": "P4_2/mnm", "property": "altermagnetism and spin splitting", "method": {"name": "r²SCAN", "program": "dft", "known_error": "Its classing of a given order agreed with a second analysis for all 137 antiferromagnets in our tests, so it is as sure as the calculated order and structure."}, "notes": ["These values belong to the calculated collinear order, which may well not be the real one, and another order would have others.", "In the calculated order, spins are opposed in half of the Ir–Ir pairs at 5.00 Å and in half at 6.18 Å. The real crystal's pattern can be another.", "The values leave out spin–orbit coupling.", "The remaining notes are on the crystal's structure and ground state.", "Without a U, r²SCAN can turn an insulating oxide or halide with moments into a metal.", "The magnetic orders were compared without spin–orbit coupling, which is strong on Ir, and can change which is lowest.", "r²SCAN can give a metal moments that are too large, or that the real one lacks, and can choose the wrong order."], "caution": "The crystal's structure or ground state is in some doubt; see the notes after the results.", "values": {"is_altermagnet": false, "largest_spin_moment_within_a_sphere_μB": 0.6, "best_other_order_less_best_altermagnet_meV_per_magnetic_atom": -15}, "structure": {"cell": {"a": 5.003, "c": 10.126}, "sites": [["Bi", "4e", 0, 0, 0.3322], ["Ir", "2a", 0, 0, 0], ["O", "4f", 0.2708, 0.2708, 0], ["O", "8j", 0.3192, 0.3192, 0.3508]], "relaxed_in": "r²SCAN", "starting_structure": "a calculated one from the Open Quantum Materials Database"}, "ground_state": {"method": "r²SCAN", "program": "dft", "energy_above_hull_meV_per_atom": 57, "magnetic_order": "antiferromagnetic"}, "notes_on_the_results": {"notes": ["It isn't an altermagnet, since a translation takes one spin's atoms to the other's, which makes the two spins' bands the same at every k-point. Of the orders that were searched, the best altermagnet lies 15 meV per Ir higher.", "The remaining notes are on the crystal's structure and ground state.", "Another structure of this formula, one built by analogy with a form of Bi₂OsO₆, in space group Pc, lies 41 meV per atom below the crystal."]}}